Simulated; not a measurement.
{"formula": "NbOF3", "space_group": "Cmcm", "property": "point defect", "of": {"defect": "Co on Nb's site"}, "method": {"name": "r²SCAN+rVV10 supercell at one k-point, searched from several starting structures in PBEsol, corrected for its size, and set against HSE06's band edges", "program": "VASP 6.6.1, with our DFT code for the band edges and the permittivity, and pydefect 0.10.1 for the correction", "known_error": "Twenty-nine levels of Ti to Cu, nearly all in tetrahedral semiconductors, were 0.2 eV from measured ones on average, but both in gaps of over 3.5 eV were 0.8 too high; formation energies were 0.5 eV off for Schottky and Frenkel pairs, nearly all in halides, and a like calculation of neutral oxygen vacancies was 0.8 eV off."}, "notes": ["Charges from +4 to −4 were calculated, in a supercell of 80 atoms whose images lie 11.1 Å apart. There, at one mean-value k-point, away from Γ, VASP relaxed 44 defect structures with PBEsol, and then, with r²SCAN+rVV10, the best at each charge that the defect held. A relaxation stops, often at its first step in the second functional, once it is predicted to gain under 4 meV more in the first or 8 meV in the second, and that gain is counted. One that runs out of steps may have up to 50 meV left. The size correction (after Kumagai and Oba) uses a static permittivity of 5 to 161 by axis.", "Only the nearest neighbours are listed, so longer bonds may be left out.", "The remaining notes are on the crystal's structure and ground state.", "In a wide-gap oxide of Ti, V, Nb, Ta, Mo or W, the gap in r²SCAN+rVV10 is typically 0 to 15% below the measured edge of absorption, by our tests."], "caution": "Some of these results are doubtful; see the notes after them.", "structure": {"cell": {"a": 8.184, "b": 5.575, "c": 5.615}, "sites": [["Nb", "4c", 0, 0.2236, 0.25], ["O", "4a", 0, 0, 0], ["F", "4b", 0, 0.5, 0], ["F", "8g", 0.224, 0.2902, 0.25]], "relaxed_in": "r²SCAN+rVV10", "starting_structure": "a calculated one from the Open Quantum Materials Database"}, "values": {"stable_charges": null, "transition_levels": null}, "ground_state": {"method": "r²SCAN+rVV10", "program": "our DFT code", "energy_above_hull_meV_per_atom": 0, "magnetic_order": "none"}, "notes_on_the_results": {"notes": ["The band edges are HSE06's, by our DFT code, 4.0 eV apart. Aligned by the mean electrostatic potential, HSE06's valence-band top lies 0.71 eV below r²SCAN+rVV10's, and its conduction-band bottom 0.36 eV above r²SCAN+rVV10's, whose gap is 2.98 eV with the supercell's settings. Unless it is said below, a deep level stays put while those edges move, so its depth changes by that edge's shift.", "The defect's levels aren't settled, since at a charge of +4, +3, +2, +1, 0, −2 and −4 a run didn't finish or didn't settle.", "The study goes on without counting those runs of the defect, so none of the numbers below is settled. That leaves no calculated state at a charge of −4, though one there may be stable. It may lie far lower, so any formation energy below may be far too high, and any charge beyond those that were calculated is a guess. As the Fermi level rises through the gap, the defect's charge goes from +4 to +2, then +1, then 0, then −1, then −2. (+4/+2) lies 0.36 eV above the valence-band top and 3.68 eV below the conduction-band bottom. It takes more than one electron at once (negative U), and there the charge +3 lies 0.44 eV higher. (+2/+1) lies 1.08 eV above the valence-band top and 2.96 eV below the conduction-band bottom. (+1/0) lies 1.22 eV above the valence-band top and 2.82 eV below the conduction-band bottom. (0/−1) lies 1.35 eV above the valence-band top and 2.69 eV below the conduction-band bottom. (−1/−2) lies 2.12 eV above the valence-band top and 1.92 eV below the conduction-band bottom.", "At a charge of −2, with four unpaired electrons and 80% of the atoms' spin on one Co, it has 4 F at 1.79 to 2.11 Å and 2 O at 1.92 Å, where Nb had 4 F at 1.87 to 2.08 Å and 2 O at 1.88 Å. At a charge of −1, with five unpaired electrons and 68% of the atoms' spin on one Co, it has 4 F at 1.79 to 2.21 Å and 2 O at 1.80 Å, where Nb had 4 F at 1.87 to 2.08 Å and 2 O at 1.88 Å. At a charge of 0, with four unpaired electrons and 64% of the atoms' spin on one Co, it has 4 F at 1.72 to 2.15 Å and 2 O at 1.75 Å, where Nb had 4 F at 1.87 to 2.08 Å and 2 O at 1.88 Å. At a charge of +1, with three unpaired electrons and 73% of the atoms' spin on one Co and one O, it has 2 O at 1.67 to 1.76 Å and 4 F at 1.74 to 1.91 Å, where Nb had 4 F at 1.87 to 2.08 Å and 2 O at 1.88 Å. At a charge of +2, with four unpaired electrons and 87% of the atoms' spin on one Co and two O, it has 2 O at 1.70 Å and 4 F at 1.75 to 1.85 Å, where Nb had 4 F at 1.87 to 2.08 Å and 2 O at 1.88 Å.", "Formation energy, not settled: 3.23 eV with the Fermi level in mid-gap (0.88 eV at the valence-band top and −0.71 eV at the conduction-band bottom), under the conditions of growth that favour the defect most, with chemical potentials, counted from the elements at 0 K, of −1.96 eV for Co and −8.12 eV for Nb, in equilibrium with O₂ gas at 1000 K and 1 bar, solid NbF₅ from the Materials Project and solid CoF₂ from the Materials Project. Where the energy is below zero, the defect would form until it had moved the Fermi level.", "At a charge of −2 the defect can capture a hole from the valence-band top, which frees 2.12 eV. Its luminescence isn't settled, since its levels aren't, so these numbers are only for information. The atoms then move, by 2.3 amu^½ Å in mass-weighted distance, and give 0.93 eV to phonons, so the emission peaks at 1.19 eV. Of that relaxation, 0.52 eV is the correction for the cell's size, mostly for the ions' polarisation beyond it. The motion and its forces are only those within the cell. By the forces that set off that motion, the phonons' mean energy is 91 meV, and so the Huang–Rhys factor is 10. That makes the band 0.68 eV wide at half its height in the cold, and 0.71 eV at 300 K. The two states' parabolas cross 0.38 eV up, which is the classical barrier to capture without light. Any error in HSE06's gap passes into these energies.", "At a charge of +4, +3, +2, +1, 0, −2 and −4 at least one starting structure didn't settle, or rearranged the whole cell, and is left out. Where Co has a partly filled d or f shell, its levels are less sure, since r²SCAN misplaces such a shell. The spin isn't settled, since with two unpaired electrons the charge of 0 lies only about 0.01 eV higher than with four; and with one unpaired electron the charge of −1 lies only about 0.07 eV higher than with five."]}, "run_times": {"this_property": ["Our DFT code, r²SCAN single point, 2 runs (10 atoms): 5 s (72 k-points) and 8 s (300 k-points) on 4 vCPUs (AMD EPYC).", "Our DFT code, r²SCAN single point with band energies, 2 runs (10 atoms, 72 k-points): 7 s (bands at 4 k-points) and 9 s (bands at 92 k-points) on 4 vCPUs (AMD EPYC).", "Our DFT code, HSE06 single point (10 atoms, 48 k-points): 16 s on 16 vCPUs (AMD EPYC).", "Our DFT code, r²SCAN single point with band energies (10 atoms, 180 k-points, bands at 4 k-points): 6 s on 4 vCPUs (AMD EPYC).", "Our DFT code, r²SCAN DFPT Γ-point phonons, permittivity and Born charges with their ground state (10 atoms, 72 k-points, further k-points of its own for the field's response): 31 s on 16 vCPUs (AMD EPYC).", "pydefect, finite-size charge corrections, 38 runs: 2 to 5 s each on 4 vCPUs, summing to 1.8 min.", "Its runs, timed or not, include those on the perfect crystal, and any on an element, but not those behind its hull of competing phases."]}}